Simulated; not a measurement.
{"formula": "La(CO3)F", "space_group": "P-62m", "property": "point defect", "of": {"defect": "F vacancy", "site": ["F", "1a", 0, 0, 0]}, "method": {"name": "r²SCAN supercell at one k-point, searched from several starting structures in PBEsol, corrected for its size, and set against HSE06's band edges", "program": "VASP 6.6.1, with our DFT code for the band edges and the permittivity, and pydefect 0.10.1 for the correction", "known_error": "Seven anion vacancies' levels were 0.6 eV from measured ones on average; formation energies were 0.5 eV off for Schottky and Frenkel pairs, nearly all in halides, and a like calculation of neutral oxygen vacancies was 0.8 eV off."}, "notes": ["Charges from +1 to −1 were calculated, in a supercell of 108 atoms whose images lie 9.8 Å apart. There, at one mean-value k-point, away from Γ, VASP relaxed seven defect structures with PBEsol, and then, with r²SCAN, the best at each charge that the defect held. A relaxation stops, often at its first step in the second functional, once it is predicted to gain under 4 meV more in the first or 8 meV in the second, and that gain is counted. One that runs out of steps may have up to 50 meV left. The size correction (after Kumagai and Oba) uses a static permittivity of 12.6 to 13.6 by axis.", "The remaining notes are on the crystal's structure and ground state.", "The gap in r²SCAN is typically 20 to 30% too narrow, by our tests."], "caution": "Some of these results are doubtful; see the notes after them.", "values": {"host_band_gap_eV": 6.84, "stable_charges": [1, 0, -1], "transition_levels": [{"charges": "+1/0", "above_valence_band_eV": 4.78, "below_conduction_band_eV": 2.06}, {"charges": "0/-1", "above_valence_band_eV": 5.81, "below_conduction_band_eV": 1.02}], "formation_energy_with_fermi_level_at_valence_band_top_eV": {"+1": -2.59, "0": 2.19, "-1": 8.01}, "formation_energy_with_fermi_level_in_mid_gap_eV": 0.83, "growth_for_these_energies": {"favours_the_defect": "most", "chemical_potentials_from_elements_at_0_K_eV": {"F": -4.16}, "in_equilibrium_with": ["elemental C", "solid La₂(CO₃)₃ from our own calculations", "solid La₂O₂(CO₃) from the Materials Project"]}, "opposite_growth": {"chemical_potentials_from_elements_at_0_K_eV": {"F": -2.81}, "in_equilibrium_with": ["O₂ gas at 1000 K and 1 bar", "solid LaF₃ from the Materials Project", "solid CO₂ from the Materials Project"], "adds_to_formation_energy_eV": 1.34}, "unpaired_electrons": {"+1": 0, "0": 1, "-1": 0}, "capture_of_a_carrier": {"charge_before": 0, "captures": "hole", "zero_phonon_line_eV": 4.78, "relaxation_energy_eV": 1.29, "mean_phonon_energy_meV": 61, "huang_rhys_factor": 21.2, "classical_barrier_to_nonradiative_capture_eV": 2.37, "emission_peak_if_radiative_eV": 3.5, "emission_width_at_300_K_eV": 0.72}}, "structure": {"cell": {"a": 7.254, "c": 4.922}, "sites": [["La", "3f", 0.3271, 0, 0], ["C", "3g", 0.6015, 0, 0.5], ["O", "3g", 0.4231, 0, 0.5], ["O", "6i", 0.6853, 0, 0.2715], ["F", "1a", 0, 0, 0], ["F", "2c", "1/3", "2/3", 0]], "relaxed_in": "r²SCAN", "starting_structure": "a calculated one from the Materials Project"}, "ground_state": {"method": "r²SCAN", "program": "our DFT code", "energy_above_hull_meV_per_atom": 0, "magnetic_order": "none"}, "notes_on_the_results": {"notes": ["The perfect crystal gains by a distortion that a defect or a carrier set off in another calculation, so it is probably unstable at 0 K, and these numbers are for the undistorted form.", "From another starting structure this defect rearranged the whole cell, so a lower form exists, its energies are upper limits, and its levels may be wrong.", "Aligned by the mean electrostatic potential, HSE06's valence-band top lies 0.85 eV below r²SCAN's, and its conduction-band bottom 1.06 eV above r²SCAN's, whose gap is 4.93 eV with the supercell's settings. Unless it is said below, a deep level stays put while those edges move, so its depth changes by that edge's shift.", "At a charge of +1, its 3 nearest La (at first 2.37 Å away) move about 0.1 Å outwards, and its 6 nearest O (at first 2.65 Å away) move about 0.2 Å inwards. At a charge of 0, with one unpaired electron and 91% of the atoms' spin on three La, its 3 nearest La (at first 2.37 Å away) move about 0.05 Å inwards, and its 6 nearest O (at first 2.65 Å away) move about 0.05 Å inwards. At a charge of −1, its 3 nearest La (at first 2.37 Å away) move about 0.15 Å inwards, and its 6 nearest O (at first 2.65 Å away) move by under 0.05 Å on average.", "At a charge of 0 the defect can capture a hole from the valence-band top, which frees 4.78 eV. The atoms then move, by 4.4 amu^½ Å in mass-weighted distance, and give 1.29 eV to phonons, so the emission peaks at 3.50 eV. Of that relaxation, 0.46 eV is the correction for the cell's size, mostly for the ions' polarisation beyond it. The motion and its forces are only those within the cell. By the forces that set off that motion, the phonons' mean energy is 61 meV, and so the Huang–Rhys factor is 21. That makes the band 0.66 eV wide at half its height in the cold, and 0.72 eV at 300 K. The two states' parabolas cross 2.4 eV up, which is the classical barrier to capture without light. Any error in HSE06's gap passes into these energies. Stiff modes rule the phonons' mean energy, so the Huang–Rhys factor is a lower bound. In our tests in GaN, this method's emission peaks were 0.15 to 0.9 eV too low.", "It didn't settle on every site, so a lower one may have been missed. Much of the conduction-band bottom lies on La, whose 4f levels r²SCAN misplaces, so the defect's levels are less sure than usual.", "F₂ and O₂ are taken as no richer than at 1000 K and 1 bar, and all else is at 0 K. With the Fermi level less than 2.59 eV above the valence-band top its energy is below zero, so it would form until it had pushed the Fermi level back.", "The level (0/−1) lies inside r²SCAN's own conduction band, and would leave the gap if it moved with that edge to HSE06's. HSE06 often makes so wide a gap too narrow, by a few tenths of an eV or, in the widest, by over 2 eV, so levels may lie further from one edge or both than is given, and one just inside the true gap may be missed. The edges' error also passes into the formation energies of charged states, and of those with a shallow or localised carrier."]}, "run_times": {"this_property": ["Our DFT code, r²SCAN single point (18 atoms, 80 k-points): 11 s on 4 vCPUs (AMD EPYC).", "Our DFT code, HSE06 single point with band energies (18 atoms, 36 k-points, bands at 2 k-points): 55 s on 16 vCPUs (AMD EPYC).", "Our DFT code, r²SCAN single point with band energies (18 atoms, 96 k-points, bands at 4 k-points): 11 s on 4 vCPUs (AMD EPYC).", "Our DFT code, r²SCAN DFPT Γ-point phonons, permittivity and Born charges with their ground state (18 atoms, 80 k-points, further k-points of its own for the field's response): 50 s on 16 vCPUs (AMD EPYC).", "pydefect, finite-size charge corrections, 7 runs: 2 to 4 s each on 4 vCPUs, summing to 17 s.", "Its runs, timed or not, include those on the perfect crystal, and any on an element, but not those behind its hull of competing phases."]}}